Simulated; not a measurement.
{"formula": "SrZn2Br6", "space_group": "C2/c", "property": "effective masses", "method": {"name": "r²SCAN+rVV10 without spin–orbit coupling or phonons, as the bare bands' conductivity masses, averaged over each edge's carriers at 300 K", "program": "The DFT code and BoltzTraP2 26.3.1", "known_error": "We have no test on bands as narrow as its holes', whose masses depend strongly on the functional, and whose real carriers often hop as small polarons, while in our tests the electrons' masses of 12 semiconductors were 8% off HSE06's."}, "notes": ["A carrier's mass is the harmonic mean over directions.", "The distance to the next band is the least at one k-point, among the states within 0.1 eV of the edge.", "Coordinates of k are in the reciprocal axes of the conventional cell.", "The remaining notes are on the crystal's structure and ground state.", "The gap of a halide in r²SCAN+rVV10 is typically 25 to 35% too narrow, by our tests."], "caution": "Some of these results are doubtful; see the notes after them.", "structure": {"cell": {"a": 13.556, "b": 12.402, "c": 6.963, "beta": 102.84}, "sites": [["Sr", "4e", 0, 0.1258, 0.25], ["Zn", "8f", 0.1918, 0.4269, 0.2776], ["Br", "8f", 0.1228, 0.0762, 0.6623], ["Br", "8f", 0.1299, 0.2743, 0.0819], ["Br", "8f", 0.1385, 0.4118, 0.5857]], "relaxed_in": "r²SCAN+rVV10", "starting_structure": "a calculated one from the Alexandria database"}, "values": {"electron_mass_mₑ": 0.4, "electron_masses_by_direction_mₑ": {"at 15° from the normal to the bc plane": 0.36, "at 15° from c": 0.41, "along b": 0.44}, "electron_density_of_states_mass_mₑ": 0.39, "effective_density_of_conduction_states_at_300_K_per_cm3": 6.1e+18, "conduction_bottom_at": "Γ", "distance_to_the_next_conduction_band_eV": 0.93, "hole_mass_mₑ": 3.6, "hole_masses_by_direction_mₑ": {"along a": 1.5, "normal to the ab plane": 7.6, "along b": 16}, "hole_density_of_states_mass_mₑ": 7.6, "effective_density_of_valence_states_at_300_K_per_cm3": 5.3e+20, "valence_top_at": "zone-boundary point k = (1, 0, 0)", "distance_to_the_next_valence_band_eV": 0.0}, "ground_state": {"method": "r²SCAN+rVV10", "program": "dft", "energy_above_hull_meV_per_atom": 47, "magnetic_order": "none"}, "notes_on_the_results": {"notes": ["With spin–orbit coupling the valence top is at Γ, so the holes' masses may differ from these."]}, "run_times": {"this_property": ["r²SCAN+rVV10 single point with band energies, 6 runs (18 atoms, 24 k-points): from 22 s (bands at 30 k-points) to 60 s (bands at 320 k-points) on 16 vCPUs (Intel Xeon), summing to 3.6 min.", "BoltzTraP2, band interpolation and Boltzmann transport (18 atoms, 8 bands, 569 irreducible k-points): 11 s on 4 vCPUs (AMD EPYC).", "Together these used 59 vCPU-minutes."]}}